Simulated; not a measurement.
{"formula": "RbK2Ag3P2", "space_group": "R-3m", "property": "orbital make-up of the electronic states", "method": {"name": "r²SCAN+rVV10, with Löwdin's projections of the states", "program": "our DFT code", "known_error": "In our tests on 61 crystals, our DFT code and VASP agreed within 0.05 eV on a centre and 1 point on a share nine times in ten, but another choice of orbitals often changes a share by 10 to 60% of itself, and typically moves a centre by 0.1 eV, or by 0.3 for an early metal's d and 0.7 for a metal's p."}, "notes": ["Our DFT code projects the states on free atoms' orbitals, made orthogonal by Löwdin's method, and our own script averages over energy, so counts and shares are approximate.", "A shell's centre is the mean energy of the middle 80% of its filled states, over all its element's atoms, and its marks are the means around their 10% and 90% points. Its count includes its share of the bonds, so a formally empty shell has one too.", "Energies are from the valence-band top, and states are counted down to −12 eV, or −17 for Rb 4p, K 3p and P 3p. A shell may have gaps between its marks, so its centre is a mean and needn't be a level. Weight in a distant band can pull a mark far out, and the centre too.", "The shares of the highest filled and the lowest empty state are means over any states that are degenerate with them. Those within 0.3 eV can differ, since a flatter band nearby can outweigh that state.", "These states are calculated without spin–orbit coupling, which would split Rb 4p.", "The remaining notes are on the crystal's structure and ground state.", "The gap in r²SCAN+rVV10 is typically 20 to 30% too narrow, by our tests."], "caution": "Some of these results are doubtful; see the notes after them.", "values": {"filled_shells": {"Rb 4p": {"electrons_per_atom": 6.0, "centre_eV": -11.99, "lower_mark_eV": -12.0, "upper_mark_eV": -11.9}, "K 3p": {"electrons_per_atom": 6.0, "centre_eV": -14.33, "lower_mark_eV": -14.4, "upper_mark_eV": -14.3}, "Ag 4d": {"electrons_per_atom": 9.8, "centre_eV": -4.24, "lower_mark_eV": -5.2, "upper_mark_eV": -3.2}, "P 3p": {"electrons_per_atom": 4.4, "centre_eV": -1.56, "lower_mark_eV": -4.7, "upper_mark_eV": -0.4}}, "shares_within_0.3_eV_of_the_valence_band_top_percent": {"P 3p": 59, "Ag 4d": 22, "the rest": 19}, "shares_within_0.3_eV_of_the_conduction_band_bottom_percent": {"P 3p": 9, "Ag 4d": 1, "the rest": 89}, "shares_of_the_highest_filled_state_percent": {"P 3p": 54, "Ag 4d": 26, "the rest": 20}, "shares_of_the_lowest_empty_state_percent": {"P 3p": 14, "the rest": 86}}, "structure": {"cell": {"a": 5.901, "c": 20.834}, "sites": [["Rb", "3a", 0, 0, 0], ["K", "6c", 0, 0, 0.4069], ["Ag", "9d", 0.5, 0, 0.5], ["P", "6c", 0, 0, 0.2514]], "relaxed_in": "r²SCAN+rVV10", "starting_structure": "a calculated one, made by putting other elements into a structure from the Materials Project or the Crystallography Open Database and relaxing it with the learned potential PET-OMat"}, "ground_state": {"method": "r²SCAN+rVV10", "program": "our DFT code", "energy_above_hull_meV_per_atom": 0, "magnetic_order": "none"}, "notes_on_the_results": {"notes": ["The highest energy at which Rb 4p holds most of the states is −11.92 eV, and the next band begins 1.40 eV above that. The highest energy at which K 3p holds most of the states is −14.27 eV, and the next band begins 2.20 eV above that.", "The rest of the states lies in shells that aren't named, such as most elements' outer s, or in no orbital, as between the atoms. At the conduction-band bottom it is so large that the named shells are a poor description. Most metals' empty p shells aren't projected on, so their neighbours' counts and shares take in part of that weight."]}, "run_times": {"this_property": ["Our DFT code, r²SCAN+rVV10 single point with density of states (8 atoms, 5×5×5 k-mesh, 11×11×11 k-mesh for the density of states): 8 s on 16 vCPUs (AMD EPYC)."]}}